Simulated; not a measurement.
{"formula": "Cs2AgNiCl6", "space_group": "I4/mmm", "property": "relaxed structure and formation energy", "method": {"name": "r²SCAN+U+rVV10 (U = 2.4 eV on Ni)", "program": "dft", "known_error": "On oxides and halides with a U in our tests, it missed measured formation enthalpies by 0.03 eV per atom and volumes by 2% on average. Its competing phases and elements may have used any of our builds. Put on one zero, their energies agreed within 0.13 meV per atom in nine of ten, but about one magnetic run in fifty ended in another state."}, "notes": ["A learned potential took the relaxation's first steps, and DFT finished it. No distortion of lower symmetry was looked for, except any that an order of spins or orbitals brings, so the crystal may be unstable against one.", "The hull is built from a list of measured and predicted phases of these elements, in the same method. Most of those were relaxed by a learned potential and then loosely by DFT, which in a few left the potential's cell as it was.", "The energies of the metals with a U, and of O₂, F₂ and Cl₂, each have a shift that is fitted to measured formation enthalpies.", "A label such as Cl1 counts that element's sites, in the structure's order.", "The formation energy is relative to bcc Cs, fcc Ag, Ni's fitted energy and Cl₂'s fitted energy.", "Our list of phases has no other structure of this formula, so none was compared.", "r²SCAN+U+rVV10 can choose the wrong magnetic order, or give one to a crystal that really has none."], "caution": "Some of these results are doubtful; see the notes after them.", "values": {"formation_energy_eV_per_atom": -1.43, "energy_above_hull_meV_per_atom": 48, "band_gap_eV": 0.0, "states_at_fermi_level_per_eV_per_atom": 0.06, "unenhanced_sommerfeld_coefficient_mJ_per_K2_per_mol_of_atoms": 0.15, "density_g_per_cm3": 4.19, "volume_Å3_per_atom": 25.56, "magnetic_order": "ferrimagnetic", "kind_of_order_is_decided_in_this_method": false, "net_moment_μB_per_formula_unit": 1.0, "dimensions_of_bonding": 3, "is_polar": false, "nearest_neighbours_Å": {"Ni–Cl": 2.31, "Ag–Cl": 2.5, "Cs–Cl": 3.52}, "neighbours": {"Cs": "12 Cl (4 at 3.52 and 8 at 3.59 Å) [CsCl₁₂ cuboctahedron]", "Ag": "6 Cl (4 at 2.50 and 2 at 2.88 Å) [AgCl₆ octahedron, uneven bonds]", "Ni": "6 Cl (2 at 2.31 and 4 at 2.46 Å) [NiCl₆ octahedron]", "Cl1": "1 Ni at 2.31 Å, 1 Ag at 2.88 Å (Ni–Cl–Ag 180°) and 4 Cs at 3.52 Å", "Cl2": "1 Ni at 2.46 Å, 1 Ag at 2.50 Å (Ni–Cl–Ag 180°) and 4 Cs at 3.59 Å"}, "lowest_mixture_of_other_formulas": [{"formula": "CsAgCl3", "space_group": "I4/mmm", "share_of_atoms": 0.5, "formation_energy_eV_per_atom": -1.346, "structure_is_from": "the Materials Project"}, {"formula": "CsNiCl3", "space_group": "P6_3/mmc", "share_of_atoms": 0.5, "formation_energy_eV_per_atom": -1.611, "structure_is_from": "the Materials Project"}], "energy_above_that_mixture_meV_per_atom": 48}, "structure": {"cell": {"a": 7.018, "c": 10.379}, "sites": [["Cs", "4d", 0, 0.5, 0.25], ["Ag", "2a", 0, 0, 0], ["Ni", "2b", 0, 0, 0.5], ["Cl", "4e", 0, 0, 0.2774], ["Cl", "8h", 0.252, 0.252, 0]], "relaxed_in": "r²SCAN+U+rVV10 (U = 2.4 eV on Ni)", "before_relaxation": {"source": "a calculated one from the Alexandria database", "space_group": "I4/mmm", "cell": {"a": 7.299, "c": 10.25}, "sites": [["Cs", "4d", 0, 0.5, 0.25], ["Ag", "2a", 0, 0, 0], ["Ni", "2b", 0, 0, 0.5], ["Cl", "4e", 0, 0, 0.2414], ["Cl", "8h", 0.2804, 0.2804, 0]]}}, "notes_on_the_results": {"notes": ["The states at the Fermi level are averaged over about 0.1 eV. Its bands overlap so little that this average may be what gives it most of them, so they and the Sommerfeld coefficient are only rough.", "Through its 6 Cl, Ag shares corners with 6 Ni. Through its 6 Cl, Ni shares corners with 6 Ag. That count leaves out Cs.", "The magnetic order is undecided, since the lowest states are too close to rank with confidence.", "Occupations of the d shells' natural orbitals, out of 1 for each spin, with U = 2.4 eV on Ni: Ni, majority 1.00 × 3, 0.98, 0.96 and minority 1.00 × 3, 0.22, 0.17.", "The electrons with a U may settle in several states, and this is the lowest that a search found in this cell.", "It has no gap, as the valence and conduction bands overlap, by at least 0.08 eV.", "The crystal comes out as a metal with its U, which suits insulators: a U favours moments, and an order of charges or orbitals that would open a gap can be missed."]}, "run_times": {"relaxation_and_ground_state": ["The learned potential PET-OMat, first guess at the structure, which DFT may not use (10 atoms): 13 s on 4 vCPUs (Intel Xeon).", "r²SCAN+U+rVV10 single point, 10 runs: from 18 s (10 atoms, 75 k-points, light settings) to 34 s (20 atoms, 32 k-points, spin-polarised, light settings) on 4 vCPUs (Intel Xeon), summing to 4.1 min.", "r²SCAN+U+rVV10 single point, 9 runs (spin-polarised): from 10 s (10 atoms, 7×7×7 k-mesh) to 87 s (40 atoms, 96 k-points) on 16 vCPUs (Intel Xeon), summing to 4.2 min.", "r²SCAN+U+rVV10 search for the lowest filling of the orbitals, 3 runs (spin-polarised, light settings): from 51 s (10 atoms, 2×2×2 k-mesh) to 2.2 min (40 atoms, 4 k-points) on 4 vCPUs (Intel Xeon), summing to 4.2 min.", "r²SCAN+U+rVV10 relaxation, 10 runs (spin-polarised): from 10 s (10 atoms, 144 k-points, 4 steps) to 3.6 min (40 atoms, 100 k-points, 2 steps) on 16 vCPUs, summing to 10 min.", "r²SCAN+U+rVV10 single point with band energies, 4 runs (10 atoms, 7×7×7 k-mesh, spin-polarised): from 11 s (bands at 37 k-points) to 48 s (bands at 308 k-points) on 16 vCPUs (Intel Xeon), summing to 2.0 min.", "Together these used 5.0 vCPU-hours."]}}